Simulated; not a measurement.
{"formula": "C2H6O2", "space_group": "P2_12_12_1", "property": "point defect", "of": {"defect": "N on O's site", "site": ["O", "4a", 0.0054, 0.649, 0.894]}, "method": {"name": "r²SCAN+rVV10 supercell at one k-point, searched from several starting structures in PBEsol, corrected for its size, and set against HSE06's band edges", "program": "VASP 6.6.1, with our DFT code for the band edges and the permittivity, and pydefect 0.10.1 for the correction", "known_error": "Twenty-four acceptors' levels were 0.26 eV from measured ones on average, and mostly too deep; formation energies were 0.5 eV off for Schottky and Frenkel pairs, nearly all in halides, and a like calculation of neutral oxygen vacancies was 0.8 eV off."}, "notes": ["Charges from +3 to −1 were calculated, in a supercell of 160 atoms whose images lie 11.3 Å apart. There, at one mean-value k-point, away from Γ, VASP relaxed 15 defect structures with PBEsol, and then, with r²SCAN+rVV10, the best at each charge that the defect held. A relaxation stops, often at its first step in the second functional, once it is predicted to gain under 4 meV more in the first or 8 meV in the second, and that gain is counted. One that runs out of steps may have up to 50 meV left. The size correction (after Kumagai and Oba) uses a static permittivity of 2.9 to 3.4 by axis. Of two sites it is on the one that is lowest at a charge of −1, by 0.08 eV in PBEsol. Its other charges were started only there, and on another site its levels may differ.", "Only the nearest neighbours are listed, so longer bonds may be left out.", "The remaining notes are on the crystal's structure and ground state.", "In a crystal of molecules, the gap in r²SCAN+rVV10 was typically 35 to 45% narrower than by G₀W₀ in our tests."], "caution": "Some of these results are doubtful; see the notes after them.", "values": {"stable_charges": null, "transition_levels": null, "formation_energy_with_fermi_level_at_valence_band_top_eV": null, "formation_energy_with_fermi_level_in_mid_gap_eV": null}, "structure": {"cell": {"a": 4.803, "b": 6.724, "c": 9.124}, "sites": [["C", "4a", 0.0257, -0.0099, 0.3712], ["C", "4a", 0.1009, 0.9786, 0.5315], ["H", "4a", 0.0122, 0.8437, 0.5798], ["H", "4a", 0.0934, 0.6014, 0.8026], ["H", "4a", 0.1069, 0.8591, 0.3144], ["H", "4a", 0.122, 0.1219, 0.3224], ["H", "4a", 0.1612, 0.3726, 0.6228], ["H", "4a", 0.1717, 0.0289, 0.0421], ["O", "4a", 0.0054, 0.649, 0.894], ["O", "4a", 0.2318, 0.5056, 0.6502]], "relaxed_in": "r²SCAN+rVV10", "starting_structure": "a measured one from the Crystallography Open Database"}, "ground_state": {"method": "r²SCAN+rVV10", "program": "our DFT code", "energy_above_hull_meV_per_atom": 157, "magnetic_order": "none"}, "notes_on_the_results": {"notes": ["The band edges are HSE06's, by our DFT code, 7.4 eV apart. Aligned by the mean electrostatic potential, HSE06's valence-band top lies 0.82 eV below r²SCAN+rVV10's, and its conduction-band bottom 0.51 eV above r²SCAN+rVV10's, whose gap is 6.11 eV with the supercell's settings. Unless it is said below, a deep level stays put while those edges move, so its depth changes by that edge's shift.", "The defect's levels aren't settled, since at a charge of +3 and +1 a run didn't finish or didn't settle.", "The study goes on without counting those runs of the defect, so none of the numbers below is settled. That leaves no calculated state at a charge of +3, though one there may be stable. It may lie far lower, so any formation energy below may be far too high, and any charge beyond those that were calculated is a guess. As the Fermi level rises through the gap, the defect's charge goes from +1 to 0, then −1. (+1/0) lies 1.86 eV above the valence-band top and 5.57 eV below the conduction-band bottom. (0/−1) lies 2.87 eV above the valence-band top and 4.56 eV below the conduction-band bottom. A missing state could only deepen the acceptor level.", "At a charge of −1, it has 2 H at 1.02 Å, where O had 1 H at 0.99 Å, and 2 H atoms have moved 0.7 to 0.8 Å off their sites. At a charge of 0, with one unpaired electron and 81% of the atoms' spin on one N, it has 1 H at 1.04 Å, where O had 1 H at 0.99 Å. At a charge of +1, it has 1 H at 1.04 Å, where O had 1 H at 0.99 Å, and lies 0.4 Å off the site, and 2 H atoms have moved 0.8 to 1.0 Å off their sites.", "Formation energy, not settled: 1.25 eV with the Fermi level in mid-gap (0.23 eV at the valence-band top and −2.47 eV at the conduction-band bottom), with chemical potentials, counted from the elements at 0 K, of −1.03 eV for N and −2.56 eV for O, in equilibrium with elemental C, N₂ gas at 1000 K and 1 bar, solid CH₄ from the Materials Project and solid H₂O from the Materials Project. By these energies the crystal can't form from H₂ and O₂ at 1000 K and 1 bar (−0.71 eV for H and −1.10 eV for O), so, of the growths that its competing phases allow, the one that needs the least of those gases is taken, whether or not it is the best. Where the energy is below zero, the defect would form until it had moved the Fermi level. These energies put the crystal 157 meV per atom above its competing phases of other formulas, so it is taken as level with them, which narrows the chemical potentials' range or fixes them.", "At a charge of 0 the defect can capture an electron from the conduction-band bottom, which frees 4.56 eV. Its luminescence isn't settled, since its levels aren't, so these numbers are only for information. The atoms then move, by 3.6 amu^½ Å in mass-weighted distance, and give 2.11 eV to phonons, so the emission peaks at 2.45 eV. Of that relaxation, 0.37 eV is the correction for the cell's size, mostly for the ions' polarisation beyond it. The motion and its forces are only those within the cell. By the forces that set off that motion, the phonons' mean energy is 97 meV, and so the Huang–Rhys factor is 22. That makes the band 1.07 eV wide at half its height in the cold, and 1.09 eV at 300 K. The two states' parabolas cross 0.71 eV up, which is the classical barrier to capture without light. Any error in HSE06's gap passes into these energies.", "At a charge of +3 and +1 at least one starting structure didn't settle, or rearranged the whole cell, and is left out.", "The remaining notes are on the crystal's structure and ground state.", "Its volume ends 8% smaller than in the measured structure from which it began. The calculation leaves out thermal and zero-point expansion."]}, "run_times": {"this_property": ["Our DFT code, r²SCAN single point (40 atoms, 36 k-points): 8 s on 4 vCPUs (Intel Xeon).", "Our DFT code, r²SCAN single point (40 atoms, 120 k-points): 8 s on 16 vCPUs (AMD EPYC).", "Our DFT code, r²SCAN single point with band energies, 2 runs (40 atoms): 10 s (90 k-points, bands at 4 k-points) and 13 s (36 k-points, bands at 69 k-points) on 16 vCPUs.", "Our DFT code, r²SCAN single point with band energies (40 atoms, 36 k-points, bands at 10 k-points): 17 s on 4 vCPUs (Intel Xeon).", "Our DFT code, HSE06 single point with band energies (40 atoms, 16 k-points, bands at 1 k-point): 62 s on 16 vCPUs (Intel Xeon).", "Our DFT code, r²SCAN DFPT Γ-point phonons, permittivity and Born charges with their ground state (40 atoms, 36 k-points, further k-points of its own for the field's response): 67 s on 16 vCPUs (Intel Xeon).", "pydefect, finite-size charge corrections, 17 runs: 1 to 3 s each on 4 vCPUs, summing to 38 s.", "Its runs, timed or not, include those on the perfect crystal, and any on an element, but not those behind its hull of competing phases."]}}